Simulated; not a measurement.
{"formula": "C13H9ClN2O4", "space_group": "P-1", "property": "orbital make-up of the electronic states", "method": {"name": "r²SCAN+rVV10, with Löwdin's projections of the states", "program": "our DFT code", "known_error": "In our tests on 61 crystals, our DFT code and VASP agreed within 0.05 eV on a centre and 1 point on a share nine times in ten, but another choice of orbitals often changes a share by 10 to 60% of itself, and typically moves a centre by 0.1 eV, or by 0.3 for an early metal's d and 0.7 for a metal's p."}, "notes": ["Our DFT code projects the states on free atoms' orbitals, made orthogonal by Löwdin's method, and our own script averages over energy, so counts and shares are approximate.", "A shell's centre is the mean energy of the middle 80% of its filled states, over all its element's atoms, and its marks are the means around their 10% and 90% points. Its count includes its share of the bonds, so a formally empty shell has one too.", "Energies are from the valence-band top, and states are counted down to −12 eV. A shell may have gaps between its marks, so its centre is a mean and needn't be a level. Weight in a distant band can pull a mark far out, and the centre too.", "The shares of the highest filled and the lowest empty state are means over any states that are degenerate with them. Those within 0.3 eV can differ, since a flatter band nearby can outweigh that state.", "The rest of the states lies in shells that aren't named, such as most elements' outer s, or in no orbital, as between the atoms.", "The remaining notes are on the crystal's structure and ground state.", "In a crystal of molecules, the gap in r²SCAN+rVV10 was typically 35 to 45% narrower than by G₀W₀ in our tests."], "caution": "Some of these results are doubtful; see the notes after them.", "values": {"filled_shells": {"C 2p": {"electrons_per_atom": 2.5, "centre_eV": -5.48, "lower_mark_eV": -9.8, "upper_mark_eV": -1.5}, "H 1s": {"electrons_per_atom": 0.6, "centre_eV": -6.68, "lower_mark_eV": -10.7, "upper_mark_eV": -4.0}, "O 2p": {"electrons_per_atom": 4.6, "centre_eV": -3.68, "lower_mark_eV": -8.0, "upper_mark_eV": -1.0}, "N 2p": {"electrons_per_atom": 3.5, "centre_eV": -6.73, "lower_mark_eV": -11.2, "upper_mark_eV": -2.0}, "Cl 3p": {"electrons_per_atom": 5.0, "centre_eV": -3.24, "lower_mark_eV": -6.5, "upper_mark_eV": -1.5}}, "shares_within_0.3_eV_of_the_valence_band_top_percent": {"C 2p": 60, "O 2p": 19, "N 2p": 12, "Cl 3p": 8, "the rest": 1}, "shares_within_0.3_eV_of_the_conduction_band_bottom_percent": {"C 2p": 67, "N 2p": 21, "O 2p": 8, "the rest": 3}, "shares_of_the_highest_filled_state_percent": {"C 2p": 56, "O 2p": 22, "N 2p": 16, "Cl 3p": 5, "the rest": 1}, "shares_of_the_lowest_empty_state_percent": {"C 2p": 67, "N 2p": 20, "O 2p": 9, "the rest": 4}}, "structure": {"cell": {"a": 7.336, "b": 9.003, "c": 9.406, "alpha": 98.13, "beta": 105.37, "gamma": 103.6}, "sites": [["C", "2i", 0.0266, 0.2055, 0.1714], ["C", "2i", 0.0467, 0.3382, 0.2769], ["C", "2i", 0.0451, 0.5469, 0.7593], ["C", "2i", 0.09, 0.8186, 0.9784], ["C", "2i", 0.1594, 0.5727, 0.9083], ["C", "2i", 0.1807, 0.7056, 0.0141], ["C", "2i", 0.238, 0.9903, 0.5651], ["C", "2i", 0.2626, 0.8727, 0.4655], ["C", "2i", 0.2921, 0.1266, 0.8359], ["C", "2i", 0.3148, 0.0041, 0.7188], ["C", "2i", 0.3505, 0.559, 0.1327], ["C", "2i", 0.3648, 0.7705, 0.521], ["C", "2i", 0.4389, 0.7881, 0.6757], ["H", "2i", 0.0287, 0.4444, 0.6764], ["H", "2i", 0.1023, 0.1212, 0.2072], ["H", "2i", 0.1061, 0.9206, 0.0616], ["H", "2i", 0.1618, 0.0735, 0.5272], ["H", "2i", 0.2001, 0.8593, 0.3448], ["H", "2i", 0.2599, 0.3731, 0.9364], ["H", "2i", 0.3879, 0.6784, 0.4464], ["H", "2i", 0.4731, 0.9136, 0.884], ["H", "2i", 0.4844, 0.2885, 0.2707], ["O", "2i", 0.1776, 0.2036, 0.7866], ["O", "2i", 0.2978, 0.6987, 0.1519], ["O", "2i", 0.3897, 0.1405, 0.9709], ["O", "2i", 0.4535, 0.5224, 0.2368], ["N", "2i", 0.2667, 0.4858, 0.9846], ["N", "2i", 0.4138, 0.9039, 0.7683], ["Cl", "2i", 0.1954, 0.3623, 0.4609]], "relaxed_in": "r²SCAN+rVV10", "starting_structure": "a measured one from the Crystallography Open Database"}, "ground_state": {"method": "r²SCAN+rVV10", "program": "our DFT code", "energy_above_hull_meV_per_atom": 249, "magnetic_order": "none"}, "notes_on_the_results": {"notes": ["What a shell has below the lowest energy that is counted, as in the 2s bands of N, O and F, is left out, so its count can be short. That limit may run through a band here, so the marks and centres of H 1s and N 2p may depend on it.", "The remaining notes are on the crystal's structure and ground state.", "Its volume ends 7% smaller than in the measured structure from which it began. The calculation leaves out thermal and zero-point expansion."]}, "run_times": {"this_property": ["Our DFT code, r²SCAN+rVV10 single point with density of states (58 atoms, 36 k-points, 392-point k-mesh for the density of states): 1.8 min on 16 vCPUs (AMD EPYC)."]}}